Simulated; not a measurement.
{"formula": "Sc4SnAsSe2", "space_group": "P2/m", "property": "Bader charges", "method": {"name": "r²SCAN, with Bader's analysis of the density", "program": "our DFT code", "known_error": "In our tests on over 100 crystals, our DFT code's and VASP's mean charges of an element differed by 0.01 e in the median, and by about 0.3 e at most, in perchlorates, where our DFT code's match a calculation with all the electrons."}, "notes": ["A Bader charge is not an oxidation state: in a salt it's usually smaller, and in an alloy it also counts how the atoms share the space.", "Our own script averages the atoms' charges, and gives any maximum of the density on a bond between two like atoms of a non-metal or metalloid to those atoms.", "Electrons between the atoms, as in an electride, count as an atom's unless the density has a maximum there.", "The values leave out spin–orbit coupling."], "structure": {"cell": {"a": 6.856, "b": 3.929, "c": 6.858, "beta": 109.3}, "sites": [["Sc", "2m", 0.2604, 0, 0.7583], ["Sc", "2n", 0.2592, 0.5, 0.2513], ["Sn", "1a", 0, 0, 0], ["As", "1e", 0.5, 0.5, 0], ["Se", "1f", 0, 0.5, 0.5], ["Se", "1g", 0.5, 0, 0.5]], "relaxed_in": "r²SCAN", "starting_structure": "a calculated one from the Alexandria database"}, "values": {"mean_charges_e": {"Sc": 1.61, "Sn": -1.69, "As": -1.8, "Se": -1.46}, "mean_basin_volumes_Å3": {"Sc": 11.7, "Sn": 35.0, "As": 31.2, "Se": 30.7}}, "ground_state": {"method": "r²SCAN", "program": "our DFT code", "energy_above_hull_meV_per_atom": 52, "magnetic_order": "none"}, "run_times": {"this_property": ["Our DFT code, r²SCAN single point with Bader charges (8 atoms, 490 k-points): 12 s on 16 vCPUs (AMD EPYC)."]}}